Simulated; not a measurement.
{"series": "Wet etching by HCl, with 3 further water molecules: Si(SiH₃)–SiH₃, with H or F on the centre", "what_changes": "the number of F groups on the centre", "about": "These values are gathered from the members' own records, and the series may have further members that aren't given here. A pair of members is compared in the methods that have both. The methods disagree on it if two put it in opposite orders, each by more than any stated margin, and it's otherwise too close to tell if one is within that margin. Signs are counted likewise. A percentage is null where the mean size is within the margin. Agreement between methods doesn't show that they're right.", "quantities": [{"quantity": "the free-energy barrier at 25 °C, in kJ/mol, as the largest rise from the separate reactants, their complex or an intermediate", "methods_and_checks": ["Each cluster is a free molecule, whose name gives the bond that breaks after a dash, or as atoms 1 and 2 of its SMILES, and one step's rate isn't a film's etch rate. The functionals' values are def2-TZVPD single points by PySCF 2.15.1, in SMD water unless another continuum is named, on B3LYP-D4's structures, which a learned potential proposed, and with B3LYP-D4's vibrations. Any CCSD(T) is Psi4 1.11's DLPNO, with MP2's correction to the basis limit and ωB97M-V's solvation. The separate reactants are the cluster alone, and the etchant with its waters, each at 1 mol/L but for water, which is pure. Every method's barrier is along the path whose top is the lowest found by ωB97M-V, though it may start from a minimum beside that path, and every method's highest free energy is on that same path, which needn't be the lowest by the other methods. These calculations missed their check against measurements. ωB97M-V's barriers are 13 kJ/mol (17%) off on average for molecules in water, and order 49 of 53 clearly different pairs rightly, but its differences are about as far off as the measured ones are large. Against films' etch rates it's 27 kJ/mol (30%) off for Si, Ge and their compounds, and 44 (54%) too low for metals' oxides. It orders only 24 of 35 clear pairs of films rightly, and wrongly makes nitride faster than silica in dilute HF, and Ge slower than Si in H₂O₂.", "The etchant's parts start together, and the cost of bringing them together from a dilute bath is left out."], "members": [{"member": "SiH₂(SiH₃)–SiH₃", "note": "Direct. Its zero leaves out the coming together of Cl⁻ and H₃O⁺ from a dilute bath, whose free energy is +22 kJ/mol by ωB97M-V at 1 mol/L, from three waters round each.", "ωB97M-V": 126.4, "PBE0-D3(BJ)": 130.8, "r²SCAN-D4": 133.0, "LC-ωPBE-D3(BJ)": 135.0, "CCSD(T)": 135.2, "ωB97M-V in C-PCM": 131.1}, {"member": "Si(SiH₃)F₂–SiH₃", "note": "Associative. Its zero leaves out the coming together of Cl⁻ and H₃O⁺ from a dilute bath, whose free energy is +22 kJ/mol by ωB97M-V at 1 mol/L, from three waters round each.", "ωB97M-V": 112.8, "PBE0-D3(BJ)": 119.8, "r²SCAN-D4": 115.9, "LC-ωPBE-D3(BJ)": 125.2, "CCSD(T)": 124.8, "ωB97M-V in C-PCM": 123.6}], "agreement": {"margin": 4.0, "all methods": {"on_each_member's_sign": {"agree": 2, "disagree": 0}, "on_each_pair's_order": {"agree": 1, "disagree": 0}}, "PBE0-D3(BJ) against ωB97M-V": {"on_each_member's_sign": {"agree": 2, "disagree": 0}, "on_each_pair's_order": {"agree": 1, "disagree": 0}, "mean_difference": 5.7, "mean_absolute_difference_as_percent_of_the_mean_size": 4.8, "mean_absolute_difference_in_changes_between_members_as_percent_of_their_mean_size": 19.1}, "r²SCAN-D4 against ωB97M-V": {"on_each_member's_sign": {"agree": 2, "disagree": 0}, "on_each_pair's_order": {"agree": 1, "disagree": 0}, "mean_difference": 4.85, "mean_absolute_difference_as_percent_of_the_mean_size": 4.1, "mean_absolute_difference_in_changes_between_members_as_percent_of_their_mean_size": 25.7}, "LC-ωPBE-D3(BJ) against ωB97M-V": {"on_each_member's_sign": {"agree": 2, "disagree": 0}, "on_each_pair's_order": {"agree": 1, "disagree": 0}, "mean_difference": 10.5, "mean_absolute_difference_as_percent_of_the_mean_size": 8.8, "mean_absolute_difference_in_changes_between_members_as_percent_of_their_mean_size": 27.9}, "CCSD(T) against ωB97M-V": {"on_each_member's_sign": {"agree": 2, "disagree": 0}, "on_each_pair's_order": {"agree": 1, "disagree": 0}, "mean_difference": 10.4, "mean_absolute_difference_as_percent_of_the_mean_size": 8.7, "mean_absolute_difference_in_changes_between_members_as_percent_of_their_mean_size": 23.5}, "ωB97M-V in C-PCM against ωB97M-V": {"on_each_member's_sign": {"agree": 2, "disagree": 0}, "on_each_pair's_order": {"agree": 1, "disagree": 0}, "mean_difference": 7.75, "mean_absolute_difference_as_percent_of_the_mean_size": 6.5, "mean_absolute_difference_in_changes_between_members_as_percent_of_their_mean_size": 44.9}}}, {"quantity": "the path's highest free energy above the separate reactants at 25 °C, in kJ/mol", "methods_and_checks": ["Each cluster is a free molecule, whose name gives the bond that breaks after a dash, or as atoms 1 and 2 of its SMILES, and one step's rate isn't a film's etch rate. The functionals' values are def2-TZVPD single points by PySCF 2.15.1, in SMD water unless another continuum is named, on B3LYP-D4's structures, which a learned potential proposed, and with B3LYP-D4's vibrations. Any CCSD(T) is Psi4 1.11's DLPNO, with MP2's correction to the basis limit and ωB97M-V's solvation. The separate reactants are the cluster alone, and the etchant with its waters, each at 1 mol/L but for water, which is pure. Every method's barrier is along the path whose top is the lowest found by ωB97M-V, though it may start from a minimum beside that path, and every method's highest free energy is on that same path, which needn't be the lowest by the other methods. These calculations missed their check against measurements. ωB97M-V's barriers are 13 kJ/mol (17%) off on average for molecules in water, and order 49 of 53 clearly different pairs rightly, but its differences are about as far off as the measured ones are large. Against films' etch rates it's 27 kJ/mol (30%) off for Si, Ge and their compounds, and 44 (54%) too low for metals' oxides. It orders only 24 of 35 clear pairs of films rightly, and wrongly makes nitride faster than silica in dilute HF, and Ge slower than Si in H₂O₂.", "The etchant's parts start together, and the cost of bringing them together from a dilute bath is left out."], "members": [{"member": "SiH₂(SiH₃)–SiH₃", "ωB97M-V": 126.4, "PBE0-D3(BJ)": 130.8, "r²SCAN-D4": 133.0, "LC-ωPBE-D3(BJ)": 135.0, "CCSD(T)": 135.2, "ωB97M-V in C-PCM": 131.1}, {"member": "Si(SiH₃)F₂–SiH₃", "ωB97M-V": 112.8, "PBE0-D3(BJ)": 119.8, "r²SCAN-D4": 115.9, "LC-ωPBE-D3(BJ)": 125.2, "CCSD(T)": 124.8, "ωB97M-V in C-PCM": 123.6}], "agreement": {"margin": 4.0, "all methods": {"on_each_member's_sign": {"agree": 2, "disagree": 0}, "on_each_pair's_order": {"agree": 1, "disagree": 0}}, "PBE0-D3(BJ) against ωB97M-V": {"on_each_member's_sign": {"agree": 2, "disagree": 0}, "on_each_pair's_order": {"agree": 1, "disagree": 0}, "mean_difference": 5.7, "mean_absolute_difference_as_percent_of_the_mean_size": 4.8, "mean_absolute_difference_in_changes_between_members_as_percent_of_their_mean_size": 19.1}, "r²SCAN-D4 against ωB97M-V": {"on_each_member's_sign": {"agree": 2, "disagree": 0}, "on_each_pair's_order": {"agree": 1, "disagree": 0}, "mean_difference": 4.85, "mean_absolute_difference_as_percent_of_the_mean_size": 4.1, "mean_absolute_difference_in_changes_between_members_as_percent_of_their_mean_size": 25.7}, "LC-ωPBE-D3(BJ) against ωB97M-V": {"on_each_member's_sign": {"agree": 2, "disagree": 0}, "on_each_pair's_order": {"agree": 1, "disagree": 0}, "mean_difference": 10.5, "mean_absolute_difference_as_percent_of_the_mean_size": 8.8, "mean_absolute_difference_in_changes_between_members_as_percent_of_their_mean_size": 27.9}, "CCSD(T) against ωB97M-V": {"on_each_member's_sign": {"agree": 2, "disagree": 0}, "on_each_pair's_order": {"agree": 1, "disagree": 0}, "mean_difference": 10.4, "mean_absolute_difference_as_percent_of_the_mean_size": 8.7, "mean_absolute_difference_in_changes_between_members_as_percent_of_their_mean_size": 23.5}, "ωB97M-V in C-PCM against ωB97M-V": {"on_each_member's_sign": {"agree": 2, "disagree": 0}, "on_each_pair's_order": {"agree": 1, "disagree": 0}, "mean_difference": 7.75, "mean_absolute_difference_as_percent_of_the_mean_size": 6.5, "mean_absolute_difference_in_changes_between_members_as_percent_of_their_mean_size": 44.9}}}, {"quantity": "the free energy of the whole reaction with the neutral reagent, between separate molecules with no explicit water at 25 °C, in kJ/mol", "methods_and_checks": ["Each cluster is a free molecule, whose name gives the bond that breaks after a dash, or as atoms 1 and 2 of its SMILES, and one step's rate isn't a film's etch rate. The functionals' values are def2-TZVPD single points by PySCF 2.15.1, in SMD water unless another continuum is named, on B3LYP-D4's structures, which a learned potential proposed, and with B3LYP-D4's vibrations. Any CCSD(T) is Psi4 1.11's DLPNO, with MP2's correction to the basis limit and ωB97M-V's solvation. The separate reactants are the cluster alone, and the etchant with its waters, each at 1 mol/L but for water, which is pure.", "Against eight measured equilibria, ωB97M-V's net reactions are 28 kJ/mol (109%) too favourable for the four in which HF replaces a borate's OH, and 6 (47%) off on average for the rest."], "members": [{"member": "SiH₂(SiH₃)–SiH₃", "ωB97M-V": -83.7, "PBE0-D3(BJ)": -67.8, "r²SCAN-D4": -74.9, "LC-ωPBE-D3(BJ)": -70.9, "CCSD(T)": -78.4, "ωB97M-V in C-PCM": -81.5}, {"member": "Si(SiH₃)F₂–SiH₃", "ωB97M-V": -115.8, "PBE0-D3(BJ)": -100.0, "r²SCAN-D4": -110.3, "LC-ωPBE-D3(BJ)": -102.3, "CCSD(T)": -111.7, "ωB97M-V in C-PCM": -114.1}], "agreement": {"margin": 4.0, "all methods": {"on_each_member's_sign": {"agree": 2, "disagree": 0}, "on_each_pair's_order": {"agree": 1, "disagree": 0}}, "PBE0-D3(BJ) against ωB97M-V": {"on_each_member's_sign": {"agree": 2, "disagree": 0}, "on_each_pair's_order": {"agree": 1, "disagree": 0}, "mean_difference": 15.9, "mean_absolute_difference_as_percent_of_the_mean_size": 15.9, "mean_absolute_difference_in_changes_between_members_as_percent_of_their_mean_size": 0.3}, "r²SCAN-D4 against ωB97M-V": {"on_each_member's_sign": {"agree": 2, "disagree": 0}, "on_each_pair's_order": {"agree": 1, "disagree": 0}, "mean_difference": 7.15, "mean_absolute_difference_as_percent_of_the_mean_size": 7.2, "mean_absolute_difference_in_changes_between_members_as_percent_of_their_mean_size": 10.3}, "LC-ωPBE-D3(BJ) against ωB97M-V": {"on_each_member's_sign": {"agree": 2, "disagree": 0}, "on_each_pair's_order": {"agree": 1, "disagree": 0}, "mean_difference": 13.1, "mean_absolute_difference_as_percent_of_the_mean_size": 13.2, "mean_absolute_difference_in_changes_between_members_as_percent_of_their_mean_size": 2.2}, "CCSD(T) against ωB97M-V": {"on_each_member's_sign": {"agree": 2, "disagree": 0}, "on_each_pair's_order": {"agree": 1, "disagree": 0}, "mean_difference": 4.7, "mean_absolute_difference_as_percent_of_the_mean_size": 4.7, "mean_absolute_difference_in_changes_between_members_as_percent_of_their_mean_size": 3.7}, "ωB97M-V in C-PCM against ωB97M-V": {"on_each_member's_sign": {"agree": 2, "disagree": 0}, "on_each_pair's_order": {"agree": 1, "disagree": 0}, "mean_difference": 1.95, "mean_absolute_difference_as_percent_of_the_mean_size": 2.0, "mean_absolute_difference_in_changes_between_members_as_percent_of_their_mean_size": 1.6}}}]}